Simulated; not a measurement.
{"formula": "VO2F", "space_group": "Cc", "property": "orbital make-up of the electronic states", "method": {"name": "r²SCAN, with Löwdin's projections of the states", "program": "our DFT code", "known_error": "In our tests on 61 crystals, our DFT code and VASP agreed within 0.05 eV on a centre and 1 point on a share nine times in ten, but another choice of orbitals often changes a share by 10 to 60% of itself, and typically moves a centre by 0.1 eV, or by 0.3 for an early metal's d and 0.7 for a metal's p."}, "notes": ["Our DFT code projects the states on free atoms' orbitals, made orthogonal by Löwdin's method, and our own script averages over energy, so counts and shares are approximate.", "A shell's centre is the mean energy of the middle 80% of its filled states, over all its element's atoms, and its marks are the means around their 10% and 90% points. Its count includes its share of the bonds, so a formally empty shell has one too.", "What a shell has below the lowest energy that is counted, as in the 2s bands of N, O and F, is left out, so its count can be short.", "Energies are from the valence-band top, and states are counted down to −12 eV. A shell may have gaps between its marks, so its centre is a mean and needn't be a level. Weight in a distant band can pull a mark far out, and the centre too.", "The shares of the highest filled and the lowest empty state are means over any states that are degenerate with them. Those within 0.3 eV can differ, since a flatter band nearby can outweigh that state.", "The rest of the states lies in shells that aren't named, such as most elements' outer s, or in no orbital, as between the atoms. Most metals' empty p shells aren't projected on, so their neighbours' counts and shares take in part of that weight.", "The remaining notes are on the crystal's structure and ground state.", "In our tests on thirteen oxides of pentavalent V, the gap in r²SCAN was from 13% narrower than the measured one to 30% wider, and more often wider."], "caution": "The crystal's structure or ground state is in some doubt; see the notes after the results.", "structure": {"cell": {"a": 9.331, "b": 5.043, "c": 12.447, "beta": 90.13}, "sites": [["V", "4a", 0, 0.0081, 0], ["V", "4a", 0.1642, 0.4664, 0.1645], ["V", "4a", 0.3308, 0.0424, 0.8391], ["O", "4a", 0.0285, 0.4081, 0.2387], ["O", "4a", 0.1291, 0.2969, 0.0522], ["O", "4a", 0.2018, 0.0687, 0.4131], ["O", "4a", 0.2615, 0.2919, 0.7718], ["O", "4a", 0.3683, 0.4076, 0.5743], ["O", "4a", 0.437, 0.2289, 0.9377], ["F", "4a", 0.1006, 0.1976, 0.6091], ["F", "4a", 0.2961, 0.2125, 0.2195], ["F", "4a", 0.4641, 0.2763, 0.3829]], "relaxed_in": "r²SCAN", "starting_structure": "a calculated one from the Materials Project"}, "values": {"filled_shells": {"V 3d": {"electrons_per_atom": 2.8, "centre_eV": -3.53, "lower_mark_eV": -5.3, "upper_mark_eV": -1.5}, "O 2p": {"electrons_per_atom": 4.6, "centre_eV": -2.38, "lower_mark_eV": -4.6, "upper_mark_eV": -0.6}, "F 2p": {"electrons_per_atom": 5.5, "centre_eV": -4.02, "lower_mark_eV": -5.8, "upper_mark_eV": -1.9}}, "shares_within_0.3_eV_of_the_valence_band_top_percent": {"O 2p": 95, "V 3d": 3, "F 2p": 2, "the rest": 1}, "shares_within_0.3_eV_of_the_conduction_band_bottom_percent": {"V 3d": 81, "O 2p": 12, "F 2p": 5, "the rest": 2}, "shares_of_the_highest_filled_state_percent": {"O 2p": 96, "F 2p": 1, "V 3d": 1, "the rest": 1}, "shares_of_the_lowest_empty_state_percent": {"V 3d": 83, "O 2p": 13, "F 2p": 4, "the rest": 1}}, "ground_state": {"method": "r²SCAN", "program": "our DFT code", "energy_above_hull_meV_per_atom": 33, "magnetic_order": "none"}, "notes_on_the_results": {"notes": ["The remaining notes are on the crystal's structure and ground state.", "The crystal's relaxation moved far from the starting structure.", "Another structure of this formula, one from the Materials Project in space group Cc too but with its atoms arranged differently, lies 29 meV per atom below the crystal."]}, "run_times": {"this_property": ["Our DFT code, r²SCAN single point with density of states (24 atoms, 108 k-points, 845-point k-mesh for the density of states): 2.0 min on 16 vCPUs (Intel Xeon)."]}}